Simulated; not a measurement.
{"formula": "Tl3In3CrBr8", "space_group": "C2/m", "property": "altermagnetism and spin splitting", "method": {"name": "r²SCAN+U+rVV10 (U = 1 eV on Cr)", "program": "dft", "known_error": "Its classing of a given order agreed with a second analysis for all 137 antiferromagnets in our tests, so it is as sure as the calculated order and structure."}, "notes": ["These values belong to the calculated collinear order, which may well not be the real one, and another order would have others.", "The values leave out spin–orbit coupling.", "The remaining notes are on the crystal's structure and ground state.", "In our tests on five chlorides and bromides, the gap in r²SCAN with a U was up to 1.5 eV too narrow.", "r²SCAN+U+rVV10 can choose the wrong magnetic order, or give one to a crystal that really has none.", "With a U, an order of the d orbitals can distort a crystal far more than it really does."], "caution": "The crystal's structure or ground state is in some doubt; see the notes after the results.", "structure": {"cell": {"a": 15.941, "b": 9.17, "c": 9.192, "beta": 125.2}, "sites": [["Tl", "2a", 0, 0, 0], ["Tl", "4f", 0.25, 0.25, 0.5], ["In", "2d", 0, 0.5, 0.5], ["In", "4e", 0.25, 0.25, 0], ["Cr", "2c", 0, 0, 0.5], ["Br", "4i", 0.2326, 0, 0.7351], ["Br", "4i", 0.2511, 0, 0.2493], ["Br", "8j", 0.0003, 0.2003, 0.6996]], "relaxed_in": "r²SCAN+U+rVV10 (U = 1 eV on Cr)", "starting_structure": "a calculated one from the Alexandria database"}, "values": {"is_altermagnet": false, "largest_spin_moment_within_a_sphere_μB": 3.6}, "ground_state": {"method": "r²SCAN+U+rVV10", "program": "dft", "energy_above_hull_meV_per_atom": 80, "magnetic_order": "antiferromagnetic", "kind_of_order_is_decided_in_this_method": false}, "notes_on_the_results": {"notes": ["In the calculated order, spins are opposed in all of the Cr–Cr pairs at 9.17 Å and in 3/5 at 9.19 Å. The real crystal's pattern can be another.", "It isn't an altermagnet, since a translation takes one spin's atoms to the other's, which makes the two spins' bands the same at every k-point. None of the orders that were searched is one.", "The remaining notes are on the crystal's structure and ground state.", "The crystal's relaxation began in space group R-3m with 15 atoms in the primitive cell, and didn't keep that symmetry.", "The magnetic order is undecided, since the lowest states are too close to rank with confidence. The spins lie 9.2 Å or more apart and hardly couple, so they would be paramagnetic at all but the lowest temperatures.", "The gap depends on the order: in r²SCAN+U+rVV10 and on the same k-points, another state, with a net moment of 4.0 μB per formula unit, has a gap that is 0.20 eV narrower."]}}